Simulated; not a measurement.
{"formula": "La2Mg12Ag7", "space_group": "P-6", "property": "relaxed structure and formation energy", "method": {"name": "r²SCAN", "program": "dft", "known_error": "On alloys and other crystals with few anions or none in our tests, it missed measured formation enthalpies by 0.05 eV per atom and volumes by 1.5% on average. Its competing phases and elements may have used any of our builds. Put on one zero, their energies agreed within 0.13 meV per atom in nine of ten, but about one magnetic run in fifty ended in another state."}, "notes": ["The hull is built from a list of measured and predicted phases of these elements, in the same method. Most of those were relaxed by a learned potential and then loosely by DFT, which in a few left the potential's cell as it was.", "In our tests the cohesive energies of 22 transition metals missed by 0.4 eV per atom on average, and a compound carries its elements' errors in proportion.", "The states at the Fermi level are averaged over about 0.1 eV.", "A label such as La1 counts that element's sites, in the structure's order.", "The formation energy is relative to double hcp La, hcp Mg and fcc Ag.", "Our list of phases has no other structure of this formula, so none was compared."], "structure": {"cell": {"a": 11.264, "c": 4.233}, "sites": [["La", "1a", 0, 0, 0], ["La", "1d", "1/3", "2/3", 0.5], ["Mg", "3j", 0.102, 0.386, 0], ["Mg", "3j", 0.3893, 0.2126, 0], ["Mg", "3k", 0.049, 0.7633, 0.5], ["Mg", "3k", 0.5402, 0.1115, 0.5], ["Ag", "1e", "2/3", "1/3", 0], ["Ag", "3j", 0.0778, 0.6162, 0], ["Ag", "3k", 0.2476, 0.0395, 0.5]], "relaxed_in": "r²SCAN", "before_relaxation": {"source": "a calculated one from the Alexandria database", "space_group": "P-6", "cell": {"a": 11.149, "c": 4.39}, "sites": [["La", "1a", 0, 0, 0], ["La", "1d", "1/3", "2/3", 0.5], ["Mg", "3j", 0.1064, 0.383, 0], ["Mg", "3j", 0.3845, 0.2079, 0], ["Mg", "3k", 0.0476, 0.7586, 0.5], ["Mg", "3k", 0.5402, 0.1123, 0.5], ["Ag", "1e", "2/3", "1/3", 0], ["Ag", "3j", 0.0739, 0.6108, 0], ["Ag", "3k", 0.2468, 0.0375, 0.5]]}}, "values": {"formation_energy_eV_per_atom": -0.185, "energy_above_hull_meV_per_atom": 20, "cohesive_energy_eV_per_atom": 2.49, "band_gap_eV": 0.0, "states_at_fermi_level_per_eV_per_atom": 0.5, "unenhanced_sommerfeld_coefficient_mJ_per_K2_per_mol_of_atoms": 1.19, "density_g_per_cm3": 4.73, "volume_Å3_per_atom": 22.15, "magnetic_order": "none", "dimensions_of_bonding": 3, "is_polar": false, "nearest_neighbours_Å": {"Mg–Ag": 2.71, "La–Ag": 3.35}, "neighbours": {"La1": "6 Ag at 3.35 Å and 12 Mg (6 at 3.66, 3 at 3.80 and 3 at 3.90 Å)", "La2": "6 Ag at 3.38 Å and 9 Mg (6 at 3.61 and 3 at 3.86 Å)", "Mg1": "4 Ag (1 at 2.74, 2 at 2.80 and 1 at 2.85 Å), 5 Mg (1 at 3.12, 2 at 3.13 and 2 at 3.41 Å) and 2 La at 3.61 Å", "Mg2": "4 Ag (1 at 2.71, 2 at 2.78 and 1 at 2.84 Å), 7 Mg at 3.09 to 3.28 Å and 1 La at 3.80 Å", "Mg3": "4 Ag (1 at 2.78, 2 at 2.81 and 1 at 2.84 Å), 5 Mg (2 at 3.09, 2 at 3.13 and 1 at 3.27 Å) and 3 La (2 at 3.66 and 1 at 3.86 Å)", "Mg4": "5 Ag (1 at 2.97, 2 at 3.00 and 2 at 3.03 Å) and 7 Mg at 3.26 to 3.41 Å", "Ag1": "9 Mg (3 at 2.71 and 6 at 3.03 Å) [tricapped trigonal prism]", "Ag2": "7 Mg at 2.74 to 3.00 Å and 2 La at 3.38 Å", "Ag3": "7 Mg at 2.78 to 2.97 Å and 2 La at 3.35 Å"}, "lowest_mixture_of_other_formulas": [{"formula": "LaMg4Ag2", "space_group": "P4_2/mnm", "share_of_atoms": 0.583, "formation_energy_eV_per_atom": -0.213, "structure_is_from": "Alexandria"}, {"formula": "MgAg", "space_group": "Pm-3m", "share_of_atoms": 0.262, "formation_energy_eV_per_atom": -0.211, "structure_is_from": "the Materials Project"}, {"formula": "LaMg9Ag3", "space_group": "C2/m", "share_of_atoms": 0.155, "formation_energy_eV_per_atom": -0.167, "structure_is_from": "Alexandria"}], "energy_above_that_mixture_meV_per_atom": 20}, "notes_on_the_results": {"notes": ["DFT reaches this structure both by itself and after a learned potential has taken the relaxation's first steps. No distortion of lower symmetry was looked for, except any that an order of spins or orbitals brings, so the crystal may be unstable against one.", "The relaxed crystal is itself among the listed phases, one from Alexandria.", "No lower state came from starting with parallel or opposed spins."]}, "run_times": {"relaxation_and_ground_state": ["The learned potential PET-MAD, first guess at the structure, which DFT may not use (21 atoms): 13 s on 4 vCPUs (AMD EPYC).", "r²SCAN single point, 4 runs (21 atoms): from 32 s (24 k-points, spin-polarised) to 36 s (81 k-points, light settings) on 4 vCPUs, summing to 2.2 min.", "r²SCAN single point, 8 runs: from 10 s (21 atoms, 144 k-points, light settings) to 2.8 min (42 atoms, 72 k-points, spin-polarised, light settings) on 16 vCPUs, summing to 5.6 min.", "r²SCAN relaxation, 4 runs (21 atoms): from 20 s (144 k-points, 5 steps) to 76 s (300 k-points, 5 steps) on 16 vCPUs, summing to 2.3 min.", "r²SCAN single point with band energies (21 atoms, 144 k-points, bands at 72 k-points): 32 s on 16 vCPUs (Intel Xeon).", "Together these used 2.4 vCPU-hours."]}}